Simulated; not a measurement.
{"formula": "Y2CoPtSi4", "space_group": "Amm2", "property": "plasma frequency and Fermi velocity", "method": {"name": "r²SCAN", "program": "The DFT code and BoltzTraP2 26.3.1", "known_error": "In our tests on 28 metals, its plasma frequencies missed the measured ones by 13% in the median and were mostly too high, most of all in the magnets Fe and FeSn, at 1.7 and 2.6 times the measured."}, "notes": ["BoltzTraP2 interpolated the bands from 643 irreducible k-points. The sums over the Fermi surface are at 300 K, without spin–orbit coupling. The plasma frequency is Drude's, unscreened. All electrons are taken to have one mean free path λ, which isn't calculated. Correlations that make electrons heavier are left out.", "The remaining notes are on the crystal's structure and ground state.", "r²SCAN puts the magnetic metals Cr, Fe and Co too low in energy beside many of their compounds, so one that has been made can seem unstable, most of all where that element is among its competing phases."], "values": {"plasma_frequency_eV": 4.62, "rms_fermi_velocity_1e5_m_per_s": 5.66, "resistivity_times_mean_free_path_1e-16_ohm_m2": 14.2, "lowest_plasma_frequency_eV": 2.66, "highest_plasma_frequency_eV": 5.5, "resistivity_times_mean_free_path_along_best_axis_1e-16_ohm_m2": 9.9, "resistivity_times_mean_free_path_along_worst_axis_1e-16_ohm_m2": 40.7}, "structure": {"cell": {"a": 4.048, "b": 4.066, "c": 16.562}, "sites": [["Y", "2a", 0, 0, 0], ["Y", "2b", 0.5, 0, 0.2099], ["Co", "2a", 0, 0, 0.7824], ["Pt", "2b", 0.5, 0, 0.4283], ["Si", "2a", 0, 0, 0.3459], ["Si", "2a", 0, 0, 0.6483], ["Si", "2b", 0.5, 0, 0.5705], ["Si", "2b", 0.5, 0, 0.8455]], "relaxed_in": "r²SCAN", "starting_structure": "a calculated one from the Open Quantum Materials Database"}, "ground_state": {"method": "r²SCAN", "program": "dft", "energy_above_hull_meV_per_atom": 36, "magnetic_order": "none"}, "notes_on_the_results": {"notes": ["The plasma frequency is 5.50 eV along a, 5.17 along b and 2.66 along c, with a root mean square of 4.62. On their own k-mesh, these sums have 0.43 states per eV and atom at the Fermi level.", "The resistivity times λ is 9.90 × 10⁻¹⁶ Ω m² along a, 11.7 along b and 40.7 along c, with a harmonic mean of 14.2."]}, "run_times": {"this_property": ["r²SCAN single point with band energies (8 atoms, 320 k-points, bands at 102 k-points): 26 s on 4 vCPUs (AMD EPYC).", "r²SCAN single point with band energies, 4 runs (8 atoms, 320 k-points): from 11 s (bands at 258 k-points) to 18 s (bands at 320 k-points) on 16 vCPUs (AMD EPYC), summing to 59 s.", "BoltzTraP2, band interpolation and Boltzmann transport, 3 runs (8 atoms, 5 bands): from 5 s (102 irreducible k-points) to 8 s (643 irreducible k-points) on 4 vCPUs (AMD EPYC), summing to 19 s.", "Together these used 19 vCPU-minutes."]}}